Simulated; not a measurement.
{"formula": "CaCdFeF6", "space_group": "P4_2nm", "property": "orbital make-up of the electronic states", "method": {"name": "r²SCAN+U (U = 2.5 eV on Fe), with Löwdin's projections of the states", "program": "our DFT code", "known_error": "In our tests on eleven compounds of Cr to Ni, VASP's U, which acts on other orbitals than our DFT code's, gave the d states 1 to 9 points more of the valence edge, in one made the lowest empty state another band's, and moved the d states' centre up by up to 0.4 eV and the anion's p down by up to 0.6 in the five where those were compared, while another choice of orbitals often changes a share by 10 to 60% of itself."}, "notes": ["Our DFT code projects the states on free atoms' orbitals, made orthogonal by Löwdin's method, and our own script averages over energy, so counts and shares are approximate.", "A shell's centre is the mean energy of the middle 80% of its filled states, over all its element's atoms, and its marks are the means around their 10% and 90% points. Its count includes its share of the bonds, so a formally empty shell has one too.", "What a shell has below the lowest energy that is counted, as in the 2s bands of N, O and F, is left out, so its count can be short.", "In our tests against measurement (in arXiv:1505.05245 and arXiv:2007.11150), r²SCAN put the d states of Zn and Cd 1.6 to 3.2 eV too high.", "Energies are from the valence-band top, and states are counted down to −12 eV, or −17 for Cd 4d. A shell may have gaps between its marks, so its centre is a mean and needn't be a level. Weight in a distant band can pull a mark far out, and the centre too.", "The U lowers the filled states of the shell that it acts on and raises the empty ones, so these figures depend on its size.", "The shares of the highest filled and the lowest empty state are means over any states that are degenerate with them. Those within 0.3 eV can differ, since a flatter band nearby can outweigh that state.", "The empty d shell of Ca is projected on for the shares, and not for the counts.", "The d shell of Ca is wide enough to take in part of the neighbours' states, so its weight in the filled states can be too high.", "The remaining notes are on the crystal's structure and ground state.", "In our tests on five chlorides and bromides, the gap in r²SCAN with a U was up to 1.5 eV too narrow. We have tested no fluoride, whose gap may be several eV too narrow.", "r²SCAN+U can choose the wrong magnetic order, or give one to a crystal that really has none."], "caution": "Some of these results are doubtful; see the notes after them.", "values": {"filled_shells": {"Cd 4d": {"electrons_per_atom": 10.0, "centre_eV": -7.87, "lower_mark_eV": -8.4, "upper_mark_eV": -5.2}, "Fe 3d": {"electrons_per_atom": 6.1, "centre_eV": -3.29, "lower_mark_eV": -6.3, "upper_mark_eV": -0.3}, "F 2p": {"electrons_per_atom": 5.8, "centre_eV": -4.98, "lower_mark_eV": -6.7, "upper_mark_eV": -3.8}}, "shares_within_0.3_eV_of_the_valence_band_top_percent": {"Fe 3d": 94, "F 2p": 5, "the rest": 1}, "shares_within_0.3_eV_of_the_conduction_band_bottom_percent": {"F 2p": 5, "the rest": 94}, "shares_of_the_highest_filled_state_percent": {"Fe 3d": 93, "F 2p": 6, "the rest": 1}, "shares_of_the_lowest_empty_state_percent": {"F 2p": 4, "the rest": 96}, "other_spins_edge_below_the_valence_band_top_eV": 1.9, "other_spins_edge_above_the_conduction_band_bottom_eV": 0.18, "top_and_bottom_have_opposite_spins": true}, "structure": {"cell": {"a": 4.996, "c": 10.363}, "sites": [["Ca", "2a", 0, 0, 0], ["Cd", "2a", 0, 0, 0.3316], ["Fe", "2a", 0, 0, 0.6659], ["F", "4c", 0.1867, 0.1867, 0.5067], ["F", "4c", 0.1897, 0.1897, 0.8247], ["F", "4c", 0.212, 0.212, 0.1666]], "relaxed_in": "r²SCAN+U (U = 2.5 eV on Fe)", "starting_structure": "a calculated one from the Alexandria database"}, "ground_state": {"method": "r²SCAN+U", "program": "our DFT code", "energy_above_hull_meV_per_atom": 52, "magnetic_order": "ferromagnetic", "kind_of_order_is_decided_in_this_method": false}, "notes_on_the_results": {"notes": ["The rest of the states lies in shells that aren't named, such as most elements' outer s, or in no orbital, as between the atoms. At the conduction-band bottom it is so large that the named shells are a poor description. Most metals' empty p shells aren't projected on, so their neighbours' counts and shares take in part of that weight.", "The remaining notes are on the crystal's structure and ground state.", "The magnetic order is undecided, since the lowest states are too close to rank with confidence.", "The gap depends on the order: in r²SCAN+U and on the same k-points, another state, with opposed spins and no net moment, has a gap that is 0.11 eV wider.", "The electrons with a U may settle in several states, and this is the lowest that a search found in this cell."]}, "run_times": {"this_property": ["Our DFT code, r²SCAN+U single point with density of states, 2 runs (18 atoms, 75 k-points, 726-point k-mesh for the density of states, spin-polarised): 75 to 87 s each on 16 vCPUs (Intel Xeon).", "Of these, the runs added for the analysis of the shells (methods run: r²SCAN+U) used 20 vCPU-minutes.", "Of these, the runs added for the analysis of the band edges (methods run: r²SCAN+U) used 23 vCPU-minutes.", "A calculation may also rest on runs that weren't added for it."]}}